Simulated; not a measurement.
{"formula": "Sr2ZnReO6", "space_group": "P2_1/c", "property": "band gap and magnetic moments under pressure", "method": {"name": "r²SCAN, from cells of slightly less and more volume with the shape and atoms relaxed, at 0 K", "program": "dft", "known_error": "In our tests of r²SCAN on nine mostly stiff crystals without moments, the gap's dE/d ln V was on average 1.0 eV from the measured one and its dE/dP 7 meV per GPa, though a soft crystal's error per GPa can be many times that, and those tests say nothing of a magnet's slopes."}, "notes": ["The slopes leave out spin–orbit coupling, which can change them.", "The remaining notes are on the crystal's structure and ground state.", "The magnetic orders were compared without spin–orbit coupling, which is strong on Re, and can change which is lowest.", "r²SCAN can choose the wrong magnetic order, or give one to a crystal that really has none."], "caution": "Some of these results are doubtful; see the notes after them.", "structure": {"cell": {"a": 5.585, "b": 5.575, "c": 9.768, "beta": 125.26}, "sites": [["Sr", "4e", 0.2501, 0.019, 0.7513], ["Zn", "2a", 0, 0, 0], ["Re", "2d", 0.5, 0, 0.5], ["O", "4e", 0.2163, 0.2078, 0.4784], ["O", "4e", 0.2597, 0.7285, 0.4735], ["O", "4e", 0.3065, 0.0063, 0.2593]], "relaxed_in": "r²SCAN", "starting_structure": "a calculated one from the Materials Project"}, "values": {"gap_slope_with_pressure_meV_per_GPa": 4.0, "gap_slope_with_log_volume_eV": -0.59, "least_direct_gap_slope_with_log_volume_eV": -0.53, "log_moment_slope_with_log_volume": 0.66, "hydrostatic_bulk_modulus_GPa": 147}, "ground_state": {"method": "r²SCAN", "program": "dft", "energy_above_hull_meV_per_atom": 17, "band_gap_eV": 0.06, "band_gap_with_spin_orbit_eV": 0.07, "magnetic_order": "ferromagnetic"}, "notes_on_the_results": {"notes": ["With 1% less and more volume (steps of 0.01 in ln V), and the shape and atoms relaxed, in the same magnetic order, the pressure changes by +1.51 and −1.44 GPa, which is a bulk modulus of 147 GPa. Each 1% of volume changes a by 0.30%, b by 0.38% and c by 0.31%, and the angles too.", "The r²SCAN gap changes by +7 meV when squeezed and by −5 meV when stretched, so dE/d ln V is −0.59 eV and dE/dP is 4.0 meV per GPa.", "The least direct gap changes by +7 meV when squeezed and by −4 meV when stretched, so its dE/d ln V is −0.53 eV and its dE/dP is 3.6 meV per GPa.", "The integral of the spin density's size, which is 0.11 μB per atom, changes by −0.68% when squeezed and by +0.63% when stretched, so d ln m/d ln V is 0.66. The net moment doesn't change.", "Its elastic constants didn't settle whether the structure is mechanically stable, and these results are for it with its symmetry kept.", "A slope of under 1 eV in the volume is within the method's error, so even its sign is unsure.", "The remaining notes are on the crystal's structure and ground state.", "Without a U, the gap in r²SCAN of a compound with moments on an open d shell can be several times too narrow."]}, "run_times": {"this_property": ["r²SCAN relaxation in a fixed cell, 7 runs (20 atoms, 350 k-points, spin-polarised): from 39 s (1 step) to 2.2 min (6 steps) on 16 vCPUs (AMD EPYC), summing to 10 min.", "r²SCAN single point with band energies, 3 runs (20 atoms, 350 k-points, spin-polarised): from 50 s to 74 s (both of those: bands at 265 k-points) on 16 vCPUs (AMD EPYC), summing to 2.9 min.", "Together these used 3.6 vCPU-hours."]}}